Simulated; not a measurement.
{"formula": "V2(OH)2BrCl", "space_group": "P3m1", "property": "electric field gradients and quadrupole couplings", "method": {"name": "r²SCAN+U+rVV10 (U = 1 eV on V)", "program": "dft", "known_error": "In our tests on 74 crystals, none a known magnet or with a U, 83 quadrupole couplings lay typically 10% from the measured ones, but small ones can be far off, and in four salts with nearly degenerate d orbitals Fe's Mössbauer splittings were mostly 1.6 to 3 times too large."}, "notes": ["The gradients are for atoms at rest. Vzz is the tensor's principal value of largest size. A coupling is the size of eQVzz/h, for the isotope's tabulated quadrupole moment Q (Stone, IAEA, INDC(NDS)-0833, 2021). A site's number counts its element's sites in the structure's order.", "The gradients are those of the magnetic state, whose order, uneven filling of the orbitals or slight distortion can give a site a gradient or an asymmetry that the structure's symmetry forbids. Where it makes a site's atoms differ, the largest is given. An NQR line leaves out the hyperfine field of that order, which would split it.", "Our tests had no ²H. Where water or a CH₃, NH₃ or NH₄ group turns, a measured coupling is an average, and can be far smaller.", "The remaining notes are on the crystal's structure and ground state.", "In our tests on oxides, the gap in r²SCAN with a U missed measured ones by 0.5 eV on average, and was about as often too wide as too narrow.", "r²SCAN+U+rVV10 can choose the wrong magnetic order, or give one to a crystal that really has none."], "caution": "Some of these results are doubtful; see the notes after them.", "values": {"sites": {"V1": {"Vzz_1e21_V_per_m2": 0.71, "asymmetry": 0.58, "isotope": "51V", "quadrupole_coupling_size_MHz": 0.897, "highest_NQR_line_MHz": 0.185}, "V2": {"Vzz_1e21_V_per_m2": 0.55, "asymmetry": 0.81, "isotope": "51V", "quadrupole_coupling_size_MHz": 0.69, "highest_NQR_line_MHz": 0.138}, "O1": {"Vzz_1e21_V_per_m2": 10.6, "asymmetry": 0.02, "isotope": "17O", "quadrupole_coupling_size_MHz": 6.54, "highest_NQR_line_MHz": 1.96}, "O2": {"Vzz_1e21_V_per_m2": 10.5, "asymmetry": 0.02, "isotope": "17O", "quadrupole_coupling_size_MHz": 6.48, "highest_NQR_line_MHz": 1.94}, "H1": {"Vzz_1e21_V_per_m2": 4.27, "asymmetry": 0.0, "isotope": "2H", "quadrupole_coupling_size_MHz": 0.295, "highest_NQR_line_MHz": 0.222}, "H2": {"Vzz_1e21_V_per_m2": 4.23, "asymmetry": 0.0, "isotope": "2H", "quadrupole_coupling_size_MHz": 0.292, "highest_NQR_line_MHz": 0.219}, "Br": {"Vzz_1e21_V_per_m2": 11.7, "asymmetry": 0.09, "isotope": "79Br", "quadrupole_coupling_size_MHz": 87.1, "highest_NQR_line_MHz": 43.6}, "Cl": {"Vzz_1e21_V_per_m2": 1.91, "asymmetry": 0.26, "Vzz_axis": "at 48° to its shortest bond (to V)", "isotope": "35Cl", "quadrupole_coupling_size_MHz": 3.78, "highest_NQR_line_MHz": 1.91}}}, "structure": {"cell": {"a": 3.438, "c": 10.718}, "sites": [["V", "1a", 0, 0, 0], ["V", "1b", "1/3", "2/3", 0.4854], ["O", "1c", "2/3", "1/3", 0.4019], ["O", "1c", "2/3", "1/3", 0.9168], ["H", "1c", "2/3", "1/3", 0.3117], ["H", "1c", "2/3", "1/3", 0.8266], ["Br", "1a", 0, 0, 0.6462], ["Cl", "1b", "1/3", "2/3", 0.1433]], "relaxed_in": "r²SCAN+U+rVV10 (U = 1 eV on V)", "starting_structure": "a calculated one from the Open Quantum Materials Database"}, "ground_state": {"method": "r²SCAN+U+rVV10", "program": "dft", "energy_above_hull_meV_per_atom": 70, "magnetic_order": "antiferromagnetic", "kind_of_order_is_decided_in_this_method": false}, "notes_on_the_results": {"notes": ["By Löwdin's projections, Cl's p orbital along the axis of Vzz holds 1.84 electrons, and the two across it 1.86 each on average. These counts move charge from anions to cations, so they compare only between sites with like neighbours, and to about 0.03 electron. In our tests an imbalance of under 0.2 electron followed the gradient poorly.", "Where the asymmetry is near 1, Vzz's sign and axis say little.", "The remaining notes are on the crystal's structure and ground state.", "The magnetic order is undecided, since the states that were compared may fill their orbitals differently.", "In its magnetic order, a distortion strains the crystal by up to 0.8% and shifts atoms by up to 0.03 Å, which is averaged out in the structure that is given."]}, "run_times": {"this_property": ["r²SCAN+U+rVV10 single point with electric field gradients (16 atoms, 180 k-points, spin-polarised): 51 s on 16 vCPUs (Intel Xeon).", "r²SCAN+U+rVV10 single point (16 atoms, 180 k-points, spin-polarised): 44 s on 16 vCPUs (Intel Xeon).", "Together these used 25 vCPU-minutes."]}}